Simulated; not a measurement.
{"formula": "Sr3Mg2Cu2P4", "space_group": "P-3m1", "property": "infrared spectrum", "method": {"name": "r²SCAN, from the harmonic vibrations at Γ and the Born charges", "program": "dft", "known_error": "In our tests of r²SCAN on 200 measured infrared and Raman lines of 41 crystals, half of the frequencies were within 1.6% and nine in ten within 7%, soft ones worst, but no intensity was compared with a measurement."}, "notes": ["By symmetry, the optical modes are 5A1g + 5Eg, seen in Raman spectra alone; and 5A2u + 5Eu, seen in infrared spectra alone.", "Only a few kinds of bond are examined in naming a mode's motion, so it may also stretch others.", "The lines are at their harmonic, transverse frequencies. Stability away from Γ wasn't calculated. Intensities are areas, averaged over directions and for a mole of the formula as it's written. A relative one has the largest as 100, and is null where symmetry forbids the line. Brackets give the direction of the field that is absorbed. Only the main shares of the kinetic energy are given."], "caution": "Some of these results are doubtful; see the notes after them.", "structure": {"cell": {"a": 4.19, "c": 15.743}, "sites": [["Sr", "1a", 0, 0, 0], ["Sr", "2c", 0, 0, 0.2664], ["Mg", "2d", "1/3", "2/3", 0.4406], ["Cu", "2d", "1/3", "2/3", 0.8665], ["P", "2d", "1/3", "2/3", 0.1332], ["P", "2d", "1/3", "2/3", 0.6093]], "relaxed_in": "r²SCAN", "starting_structure": "a calculated one, made by putting other elements into a structure from the Materials Project or the Crystallography Open Database and relaxing it with the learned potential PET-OMat"}, "values": {"infrared_active_lines": 10, "strongest_line_cm-1": 336, "its_intensity_km_per_mol": 1446, "total_intensity_km_per_mol": 4519, "highest_polar_longitudinal_frequency_cm-1": 370, "lines": [{"frequency_cm-1": 65, "symmetry": "Eg", "relative_intensity": null, "raman_active": true, "kinetic_energy": "Sr 52%, Cu 32%"}, {"frequency_cm-1": 71, "symmetry": "Eu (⊥ c)", "relative_intensity": 0, "raman_active": false, "kinetic_energy": "Sr 46%, P 23%, Mg 17%"}, {"frequency_cm-1": 99, "symmetry": "A1g", "relative_intensity": null, "raman_active": true, "kinetic_energy": "Cu 56%, Sr 33%"}, {"frequency_cm-1": 108, "symmetry": "A2u (∥ c)", "relative_intensity": 0, "raman_active": false, "kinetic_energy": "Cu 31%, Sr 26%, P 24%"}, {"frequency_cm-1": 112, "symmetry": "Eg", "relative_intensity": null, "raman_active": true, "kinetic_energy": "Cu 49%, Sr 37%"}, {"frequency_cm-1": 117, "symmetry": "Eu (⊥ c)", "relative_intensity": 0, "raman_active": false, "kinetic_energy": "Sr 54%, Cu 19%"}, {"frequency_cm-1": 132, "symmetry": "Eu (⊥ c)", "relative_intensity": 21, "raman_active": false, "kinetic_energy": "Sr 52%, Cu 27%"}, {"frequency_cm-1": 151, "symmetry": "A1g", "relative_intensity": null, "raman_active": true, "kinetic_energy": "Sr 50%, Cu 42%"}, {"frequency_cm-1": 153, "symmetry": "A2u (∥ c)", "relative_intensity": 11, "raman_active": false, "kinetic_energy": "Sr 50%, Cu 42%"}, {"frequency_cm-1": 171, "symmetry": "Eg", "relative_intensity": null, "raman_active": true, "kinetic_energy": "P 55%, Mg 35%"}, {"frequency_cm-1": 183, "symmetry": "A2u (∥ c)", "relative_intensity": 45, "raman_active": false, "kinetic_energy": "Sr 50%, P 43%"}, {"frequency_cm-1": 213, "symmetry": "A2u (∥ c)", "relative_intensity": 24, "raman_active": false, "kinetic_energy": "P 60%, Sr 26%"}, {"frequency_cm-1": 230, "symmetry": "Eu (⊥ c)", "relative_intensity": 83, "raman_active": false, "kinetic_energy": "P 80%, Cu 18%", "motion": "stretches Cu–P"}, {"frequency_cm-1": 233, "symmetry": "Eg", "relative_intensity": null, "raman_active": true, "kinetic_energy": "P 82%, Cu 18%", "motion": "stretches Cu–P"}, {"frequency_cm-1": 234, "symmetry": "A1g", "relative_intensity": null, "raman_active": true, "kinetic_energy": "P 89%"}, {"frequency_cm-1": 275, "symmetry": "A1g", "relative_intensity": null, "raman_active": true, "kinetic_energy": "Mg 92%", "motion": "stretches Mg–P"}, {"frequency_cm-1": 292, "symmetry": "A1g", "relative_intensity": null, "raman_active": true, "kinetic_energy": "P 90%"}, {"frequency_cm-1": 336, "symmetry": "Eu (⊥ c)", "relative_intensity": 100, "raman_active": false, "kinetic_energy": "Mg 51%, P 49%", "motion": "stretches Mg–P"}, {"frequency_cm-1": 342, "symmetry": "Eg", "relative_intensity": null, "raman_active": true, "kinetic_energy": "Mg 61%, P 38%", "motion": "stretches Mg–P"}, {"frequency_cm-1": 346, "symmetry": "A2u (∥ c)", "relative_intensity": 29, "raman_active": false, "kinetic_energy": "Mg 55%, P 44%", "motion": "stretches Mg–P"}]}, "ground_state": {"method": "r²SCAN", "program": "dft", "energy_above_hull_meV_per_atom": 11, "magnetic_order": "none"}, "notes_on_the_results": {"notes": ["The second strongest line, at 230 cm⁻¹, is 83% as strong as the strongest, so a small error could make them change places.", "The Born charges, as means over directions and each element's atoms, are 2.48 for Sr, 1.70 for Mg, 0.36 for Cu and −2.89 for P. A line's dipole needn't follow from the mean Born charges, since their principal values run from −0.30 to 0.69 for Cu.", "The remaining notes are on the crystal's structure and ground state.", "At its size, the gap in r²SCAN is typically 20 to 40% too narrow, by our tests, and can be under half the real one."]}, "run_times": {"this_property": ["r²SCAN DFPT Γ-point phonons, permittivity and Born charges with their ground state (11 atoms, 144 k-points, 576-point k-mesh for the density and further k-points of its own for the field's response): 67 s on 16 vCPUs (AMD EPYC)."]}}